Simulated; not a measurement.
{"formula": "TaTe2", "space_group": "C2/m", "property": "lattice thermal conductivity", "of": {"temperature_K": 600}, "method": {"name": "the phonons' Boltzmann equation by relaxation times, with three-phonon and isotope scattering but none by electrons, and wave-like tunnelling between branches, on forces from r²SCAN+rVV10", "program": "The DFT code and phono3py 4.13, with our own scripts for the force constants", "known_error": "In our tests near 300 K, some in PBEsol, crystals that were too anharmonic for this method or had imaginary modes came out at 0.3 to 4 times the measured value."}, "notes": ["The supercells' electrons are smeared by 0.2 eV, which weakens any anomaly that comes from the Fermi surface.", "Wavevectors q are in the reciprocal axes of the conventional cell.", "The values leave out spin–orbit coupling."], "caution": "Some of these results are doubtful; see the notes after them.", "values": {"conductivity_W_per_m_K": null}, "structure": {"cell": {"a": 14.876, "b": 3.662, "c": 9.475, "beta": 111.43}, "sites": [["Ta", "2a", 0, 0, 0], ["Ta", "4i", 0.3611, 0, 0.71], ["Te", "4i", 0.0058, 0, 0.3064], ["Te", "4i", 0.295, 0, 0.3804], ["Te", "4i", 0.3525, 0, 0.986]], "relaxed_in": "r²SCAN+rVV10", "starting_structure": "a measured one from the Crystallography Open Database"}, "ground_state": {"method": "r²SCAN+rVV10", "program": "dft", "energy_above_hull_meV_per_atom": 0, "magnetic_order": "none"}, "notes_on_the_results": {"notes": ["The conductivity isn't settled, since the fitted force constants give imaginary phonons, among them one of 19i cm⁻¹ at q = (1, 4/17, −3/7) (in the Brillouin zone of C2/m), with 72% of its kinetic energy on Ta and 28% on Te, so the crystal may be unstable at 0 K in this method, though the error from the fit or the k-points can be as large in a soft mode.", "With the imaginary modes simply left out, phono3py gives 1.00 W/(m K) at 600 K, as a mean over directions, with principal values from 0.32 to 1.5. That is by relaxation times and tunnelling, and without four-phonon scattering. It may be far off, and counts as no value. In our test in DFT, five real crystals with modes of up to 110i cm⁻¹ came out at 0.3 to 1.9 times their measured conductivities.", "In r²SCAN+rVV10 the crystal has no gap, or one of under 0.1 eV. Heat that electrons carry, which is most of a good metal's, is left out, and so is their scattering of phonons. In our test, InAs, InSb and black phosphorus, whose calculated gaps are under 0.1 eV, came within 13% of their measured conductivities. Cu, TiC and θ-TaN came within 15% of the lattice's part in published calculations that have that scattering, but W was 4 times as high. Al was about 2 to 3.5 times as high as published even without it. TiN, HfN, TaC and NbC, which were checked for their high values, were 4 to 9 times as high as published lattice parts.", "A separate calculation of its harmonic spectrum, by frozen waves, found no imaginary mode at its own wavevectors."]}, "run_times": {"this_property": ["Drawing of randomly displaced supercells: 1 s on 4 vCPUs (Intel Xeon).", "r²SCAN+rVV10 single point, 162 runs: from 15 s (27 atoms, 3×3×3 k-mesh) to 65 s (45 atoms, 40 k-points) on 16 vCPUs, summing to 83 min.", "phono3py, harmonic phonons, after a fit of force constants to given forces (9 atoms, 1,190 q-points): 45 s on 16 vCPUs (Intel Xeon).", "phono3py, phonon Boltzmann transport by relaxation times with three-phonon scattering, after a fit of force constants to given forces (9 atoms, 1,190 q-points): 4.1 min on 16 vCPUs (Intel Xeon).", "Together these used 23 vCPU-hours."]}}